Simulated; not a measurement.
{"formula": "Ba2Mg4AlGe3", "space_group": "P-4m2", "property": "plasma frequency and Fermi velocity", "method": {"name": "r²SCAN", "program": "The DFT code and BoltzTraP2 26.3.1", "known_error": "In our tests on 28 metals, its plasma frequencies missed the measured ones by 13% in the median and were mostly too high, most of all in the magnets Fe and FeSn, at 1.7 and 2.6 times the measured."}, "notes": ["BoltzTraP2 interpolated the bands from 544 irreducible k-points. The sums over the Fermi surface are at 300 K, without spin–orbit coupling. The plasma frequency is Drude's, unscreened. All electrons are taken to have one mean free path λ, which isn't calculated. Correlations that make electrons heavier are left out."], "values": {"plasma_frequency_eV": 3.52, "rms_fermi_velocity_1e5_m_per_s": 5.99, "resistivity_times_mean_free_path_1e-16_ohm_m2": 29.5, "lowest_plasma_frequency_eV": 0.85, "highest_plasma_frequency_eV": 4.27, "resistivity_times_mean_free_path_along_best_axis_1e-16_ohm_m2": 20.7, "resistivity_times_mean_free_path_along_worst_axis_1e-16_ohm_m2": 196}, "structure": {"cell": {"a": 4.64, "c": 11.673}, "sites": [["Ba", "2g", 0, 0.5, 0.2465], ["Mg", "1a", 0, 0, 0], ["Mg", "1b", 0.5, 0.5, 0], ["Mg", "2g", 0, 0.5, 0.6367], ["Al", "1c", 0.5, 0.5, 0.5], ["Ge", "1d", 0, 0, 0.5], ["Ge", "2g", 0, 0.5, 0.8679]], "relaxed_in": "r²SCAN", "starting_structure": "a calculated one from the Alexandria database"}, "ground_state": {"method": "r²SCAN", "program": "dft", "energy_above_hull_meV_per_atom": 63, "magnetic_order": "none"}, "notes_on_the_results": {"notes": ["The plasma frequency is 4.27 eV in the ab plane and 0.85 along c, with a root mean square of 3.52. On their own k-mesh, these sums have 0.33 states per eV and atom at the Fermi level.", "The resistivity times λ is 20.7 × 10⁻¹⁶ Ω m² in the ab plane and 196 along c, with a harmonic mean of 29.5."]}, "run_times": {"this_property": ["r²SCAN single point with band energies (10 atoms, 196 k-points, bands at 40 k-points): 22 s on 4 vCPUs (AMD EPYC).", "r²SCAN single point with band energies, 6 runs (10 atoms, 196 k-points): from 15 s (bands at 320 k-points) to 24 s (bands at 544 k-points) on 16 vCPUs (AMD EPYC), summing to 2.0 min.", "BoltzTraP2, band interpolation and Boltzmann transport, 4 runs (10 atoms, 4 bands): from 3 s (40 irreducible k-points) to 4 s (544 irreducible k-points) on 4 vCPUs (AMD EPYC), summing to 14 s.", "Together these used 34 vCPU-minutes."]}}